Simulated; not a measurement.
{"subject": "Segregation of W to the coincidence interface of Ir(111) with Al-terminated α-Al2O3(0001)", "series": ["Guests at the coincidence interface of Ir(111) with Al-terminated α-Al2O3(0001), in which the guest changes", "W at the interfaces of Ir (fcc), in which the other material or the faces that meet changes"], "method": "Plane-wave PAW r²SCAN, at a cutoff of 570 eV, with no spin–orbit coupling, zero-point energy or entropy. The periodic cell has 152 sites and one guest for every 0.77 nm² of the interface, 9.4 Å from its images. Its size is fixed, and its second interface, whose atoms are held, is 13.1 Å away across the Ir. The learned potential PET-MAD proposed forms at the interface from 19 starts. r²SCAN relaxed 4 of those forms, mostly the likeliest to be lowest. The perfect crystal, in a cell of 108 sites, was searched likewise. The starts had the guest both on sites and in holes, and an atom that it replaces goes to the perfect crystal. A guest beside a vacancy wasn't tried, and a large one may lie lower there. Nor was it tried on the sites of the Al2O3 or inside that, where it may lie lower. Relaxations ran to 0.015 eV/Å, looser than the program's default, on 6 k-points with a Gaussian smearing of 0.25 eV. Each energy is a single point on 36 k-points, at a smearing of 0.15 eV, with a search for lower electronic states, extrapolated to no smearing. In those the program solves a few k-points and interpolates to the rest, which isn't its default, and the search's trials take a coarser mesh. The other cells' meshes are about as dense. The other methods are such single points on r²SCAN's lowest structures, scaled to their own volume of Ir: PBEsol (510 eV, lengths × 0.9959) and RPBE (510 eV, lengths × 1.011). Neighbours are an element's atoms up to 1.25 times as far as its nearest. A segregation energy is a form's energy less that of the guest's lowest form in the perfect crystal, so a negative one means that the interface binds it. Whether the guest would dissolve or precipitate isn't tested.", "known_errors": "In our tests on 6 cases at interfaces, twice the area moved the lowest segregation energy by 0.04 eV on average (8% of the mean size, and at most 0.11 eV), and the change in the work of separation by 0.07 eV on average (8% of the mean size, and at most 0.18 eV). Harder searches on other potentials found a form over 0.05 eV lower, in the bulk or at the interface, in none of 20 random cases, and on the faces in 4 of 20. None of those tests had a compound wire or SiO2. ", "lab_check": "Too few measurements could be compared to pass or fail our segregation energies at interfaces. Against the only one, a loosely measured enthalpy at Al's interface with Al₂O₃, r²SCAN bound the guest too weakly, by 57% of the measured size.", "clean_interface": {"method": "r²SCAN", "surface_cells_of_wire_and_partner": [3, 1], "angle_between_their_shortest_lattice_vectors_deg": 30.0, "wire_strain_percent": 0, "partner_principal_strains_percent": [-1.1, -1.1], "wire_thickness_A": 13.1, "partner_thickness_A": 9.6, "wire_atoms_in_a_full_layer": 12, "wire_atoms_added_at_the_interface": 0, "wires_outer_layers": [{"atoms": 12, "spacing_from_the_partners_first_layer_A": 2.04}], "pairs_across_the_interface": {"Ir-Al": {"shortest_A": 2.61, "within_3.14_A": {"pairs_per_nm2": 15.6, "mean_A": 2.61}}, "Ir-O": {"shortest_A": 2.55}}, "work_of_separation_J_m2": 1.23, "work_of_parting_one_layer_within_the_wire_J_m2": 4.98, "found_by": "learned potentials' searches over translations and the number of the wire's atoms, with the lowest forms relaxed in r²SCAN. The orientation and termination were chosen, and the interface was kept sharp.", "works_between_the_materials": "They're of this form in a slab with the oxide's far face bare, since a second interface raises them."}, "in_the_perfect_crystal": [{"form": "in place of Ir", "r²SCAN": {"site_without_the_guest": {"neighbours": "12 Ir at a mean 2.72 Å", "Voronoi_volume_A3": 14.2}, "guest_to_neighbours_A": {"Ir": [2.7, 2.7, 2.7, 2.7, 2.7, 2.7, 2.7, 2.7, 2.7, 2.7, 2.7, 2.7]}, "guest_Voronoi_volume_A3": 14.0, "largest_move_of_the_host_A": 0.03, "guest_Bader_charge_e": 1.37}}], "at_the_interface": [{"form": "in place of Ir, 3.2 Å from the plane (the tightest site)", "such_places_per_nm2": 5.21, "r²SCAN": {"site_without_the_guest": {"neighbours": "12 Ir at a mean 2.71 Å", "Voronoi_volume_A3": 14.0}, "guest_to_neighbours_A": {"Ir": [2.65, 2.65, 2.65, 2.69, 2.69, 2.69, 2.69, 2.69, 2.69, 2.73, 2.73, 2.73]}, "guest_Voronoi_volume_A3": 13.8, "largest_move_of_the_host_A": 0.03, "guest_Bader_charge_e": 1.42, "segregation_energy_eV": -0.4}}, {"form": "in place of Ir, 3.2 Å from the plane", "such_places_per_nm2": 5.21, "r²SCAN": {"site_without_the_guest": {"neighbours": "12 Ir at a mean 2.72 Å", "Voronoi_volume_A3": 14.2}, "guest_to_neighbours_A": {"Ir": [2.67, 2.67, 2.67, 2.69, 2.69, 2.69, 2.69, 2.69, 2.69, 2.75, 2.75, 2.75]}, "guest_Voronoi_volume_A3": 13.9, "largest_move_of_the_host_A": 0.03, "guest_Bader_charge_e": 1.42, "segregation_energy_eV": -0.38}}, {"form": "in place of Ir, 3.2 Å from the plane", "such_places_per_nm2": 5.21, "r²SCAN": {"site_without_the_guest": {"neighbours": "12 Ir at a mean 2.71 Å", "Voronoi_volume_A3": 14.0}, "guest_to_neighbours_A": {"Ir": [2.65, 2.66, 2.66, 2.69, 2.69, 2.69, 2.69, 2.69, 2.69, 2.73, 2.73, 2.73]}, "guest_Voronoi_volume_A3": 13.8, "largest_move_of_the_host_A": 0.03, "guest_Bader_charge_e": 1.42, "segregation_energy_eV": -0.37}}, {"form": "in place of Ir, 1.0 Å from the plane (the roomiest site)", "such_places_per_nm2": 15.62, "r²SCAN": {"site_without_the_guest": {"neighbours": "1 O at a mean 2.55 Å, 1 Al at a mean 2.61 Å and 9 Ir at a mean 2.72 Å", "Voronoi_volume_A3": 14.5}, "guest_to_neighbours_A": {"O": [2.3], "Ir": [2.63, 2.63, 2.66, 2.66, 2.68, 2.68, 2.69, 2.8, 2.81], "Al": [2.73]}, "guest_Voronoi_volume_A3": 13.9, "largest_move_of_the_host_A": 0.24, "guest_Bader_charge_e": 1.36, "segregation_energy_eV": 0.5}}], "lowest_form": {"segregation_energy_eV": {"r²SCAN": -0.4, "PBEsol": -0.38, "RPBE": -0.36}, "agreement": "The methods agree on the sign. In r²SCAN, PBEsol and RPBE the interface binds the guest. They span 0.04 eV, or 10% of the largest."}, "cohesion": {"method": "The cell is parted between its two materials by 13 Å of vacuum, with a dipole correction, and relaxed. The change in the work of separation is the guest's energy on the faces less that in its lowest form at the interface (Rice and Wang's measure), so a positive one strengthens it and a negative one embrittles it. This is ideal brittle parting, with no plasticity, and it matters only as far as the guest gathers there. r²SCAN relaxed 1 of the potential's forms on the faces. The two materials stay joined at the cell's second interface.", "lab_check": "This sort missed its lab check, of the sign of a guest's effect on adhesion. With the guest in the lowest form that counted on either face, r²SCAN (in some cases r²SCAN+rVV10) had the right sign in 12 of 13 cases where it lowers a measured adhesion, and in 6 of 11 where it raises one (3 of 11 before we found values on oxides' faces unsound, and stopped counting them). With the guest kept on the wire's face those were 9 of 13 and 9 of 11. Most of the measurements are loose, and a bare face can be far more reactive than a real one.", "with_the_guest_on_the_face_of_the_wire": {"form": "in place of Ir, 2.1 Å beneath the outermost plane of the face of Ir", "r²SCAN": {"site_without_the_guest": {"neighbours": "12 Ir at a mean 2.71 Å", "Voronoi_volume_A3": 14.0}, "guest_to_neighbours_A": {"Ir": [2.62, 2.62, 2.62, 2.69, 2.69, 2.69, 2.69, 2.69, 2.69, 2.76, 2.76, 2.76]}, "guest_Voronoi_volume_A3": 13.8, "largest_move_of_the_host_A": 0.03, "guest_Bader_charge_e": 1.43, "change_in_work_function_eV": -0.07, "segregation_energy_eV": -0.35}, "change_in_work_of_separation_eV_per_guest": {"r²SCAN": 0.04, "PBEsol": 0.06, "RPBE": 0.04}, "at_this_coverage": {"r²SCAN": {"J_m2": 0.01, "percent_of_the_clean_work": 0.7}}, "agreement": "In PBEsol it raises the work of this parting, which may not be the easiest. In r²SCAN and RPBE the value is within 0.05 eV of zero. They span 0.02 eV, or 33% of the largest."}, "with_the_guest_on_the_face_of_the_other_material": "No value is given. In this cell a guest there can trade electrons with the wire, through the second interface, which it couldn't once they were parted. "}, "structure": {"about": "The lowest form at the interface, relaxed in r²SCAN, in Å, from the guest outwards. The interface is normal to z.", "cell": [[8.156, 4.709, 0.0], [-8.156, 4.709, 0.0], [0.0, 0.0, 22.631]], "atoms": "W 0.00 0.00 0.00; Ir 1.30 -0.83 2.16; Ir 0.06 1.54 2.16; Ir -1.37 -0.72 2.16; Ir 1.35 -2.33 -0.06; Ir -2.69 0.00 -0.06; Ir 1.34 2.33 -0.06; Ir -1.35 -2.33 -0.02; Ir -1.34 2.33 -0.02; Ir 2.69 0.00 -0.02; Ir 1.35 0.78 -2.24; Ir 0.00 -1.56 -2.24; Ir -1.35 0.78 -2.24; Ir 2.72 1.63 2.16; Ir 0.05 -3.17 2.16; Ir -2.77 1.54 2.16; Ir 2.72 -1.57 -2.24; Ir 0.00 3.14 -2.24; Ir -2.72 -1.57 -2.24; Ir 1.31 3.90 2.15; Ir 2.72 -3.09 2.15; Ir -4.04 -0.82 2.15; Ir 0.00 -4.71 -0.06; Ir 4.08 2.35 -0.06; Ir -4.08 2.35 -0.06; Ir 4.08 0.78 -2.24; Ir -2.72 3.14 -2.24; Ir -1.36 -3.92 -2.24; Ir -4.08 0.78 -2.24; Ir 4.14 -0.82 2.15; Ir 1.36 -0.78 -4.48; Ir 0.00 1.57 -4.48; Ir -1.36 -0.78 -4.48; O 1.27 -0.79 4.69; O 0.05 1.50 4.69; O -1.32 -0.71 4.70; Al 2.73 0.01 4.19; Al -1.37 2.36 4.19; Al -1.36 -2.37 4.19; Ir -5.44 0.00 -0.02; Ir 5.44 0.00 -0.06; Ir 2.73 1.58 -4.50; Ir -2.73 1.57 -4.50; Ir 0.00 -3.15 -4.50; O 2.75 1.66 4.70; O 0.06 -3.21 4.70; O -2.81 1.56 4.70; Al 0.00 0.00 5.86; Ir 5.38 1.53 2.15; Ir -5.44 -1.57 -2.24; Ir 2.71 -3.14 -4.48; Ir 1.36 3.92 -4.48; Ir 4.07 -0.78 -4.48; Ir -1.36 3.92 -4.48; Ir -4.08 -0.78 -4.48; Ir -2.72 -3.14 -4.48; Al 1.36 -2.35 5.61; Al 1.35 2.35 5.61; Al -2.72 0.00 5.61; O 2.75 -3.05 4.70; O 1.27 3.91 4.70; O -4.02 -0.86 4.70; O 4.13 -0.86 4.71; Ir 0.00 0.00 -6.66; Al -5.44 0.00 4.19; O 1.35 0.89 6.85; O 0.10 -1.62 6.85; O -1.45 0.72 6.85; Ir 6.79 -0.72 2.15; Ir -6.80 0.78 -2.24; Ir 2.71 0.00 -6.67; Ir -1.36 2.35 -6.67; Ir -1.36 -2.35 -6.67; Ir 1.36 2.35 -6.71; Ir 1.36 -2.35 -6.71; Ir -2.72 0.00 -6.71; O 5.34 1.56 4.71; O 2.63 -1.63 6.85; O 0.10 3.09 6.85; O -2.73 -1.46 6.85; Al 4.08 2.35 5.87; Al -4.08 2.35 5.87; Al 5.44 0.00 5.61; O 2.62 3.08 6.85; O 1.35 -3.82 6.85; O -3.98 0.73 6.85; O 4.17 0.74 6.85; Ir 4.07 -2.35 -6.67; Ir 0.00 4.70 -6.67; Ir -4.08 -2.35 -6.67; Al 2.72 0.00 7.71; Al -1.36 2.35 7.71; Al -1.36 -2.35 7.71; O 6.83 -0.70 4.70; Ir -5.44 0.00 -6.67; Al 1.36 -2.35 8.19; Al 1.36 2.35 8.19; Ir 5.44 0.00 -6.71; Al -2.72 0.00 8.19; O 5.43 -1.46 6.85; Ir 1.36 0.72 -8.88; Ir -1.30 0.81 -8.88; Ir -0.06 -1.54 -8.88; O 1.45 -0.73 9.04; O -0.10 1.62 9.04; O -1.35 -0.89 9.04; Ir 2.77 -1.54 -8.88; Ir -0.06 3.17 -8.88; Ir -2.72 -1.63 -8.88; Al -5.44 0.00 7.71; O 2.72 1.46 9.04; O -0.10 -3.09 9.04; O -2.63 1.63 9.04; O 6.70 0.73 6.85; Ir 4.02 0.82 -8.88; Ir -2.72 3.07 -8.88; Ir -1.30 -3.89 -8.88; Ir -4.13 0.82 -8.88; Al 5.44 0.00 8.19; O 3.98 -0.74 9.05; O -1.35 3.81 9.05; O -2.63 -3.08 9.05; O -4.18 -0.74 9.04; Al 0.00 0.00 10.03; Al 8.16 0.00 5.87; Ir -5.38 -1.54 -8.88; Al 2.72 0.00 10.29; Al -1.36 2.35 10.29; Al -1.36 -2.35 10.29; O -5.43 1.46 9.04; Al 4.08 2.35 10.03; Al 4.08 -2.36 10.03; Ir -6.80 0.72 -8.88; Al 1.36 2.35 -10.92; Al 1.36 -2.35 -10.92; Al -2.72 0.00 -10.92; O -6.71 -0.73 9.04; O 1.32 0.70 11.20; O -0.06 -1.50 11.20; O -1.27 0.79 11.20; Al -5.44 0.00 10.29; O 2.81 -1.56 11.20; O -0.06 3.21 11.20; O -2.76 -1.65 11.20; O 4.02 0.86 11.20; O -1.27 -3.91 11.20; O -2.76 3.06 11.20; O -4.13 0.86 11.20; Al 5.44 0.00 -10.92; O -5.35 -1.56 11.20; Al 8.15 0.00 10.03; O -6.84 0.70 11.20"}, "run_times": ["relaxations with the learned potential PET-MAD, which propose the guest's sites, 3 runs (108 to 152 atoms): 159 to 211 s each on 16 vCPUs (AMD EPYC, Intel Xeon).", "r²SCAN relaxation, 10 runs (108 to 152 atoms): 135 to 1,743 s each on 8 vCPUs (AMD EPYC, AMD EPYC 9755, Intel Xeon).", "r²SCAN single point, with a search for lower electronic states, in the DFT code, 7 runs (108 to 152 atoms): 302 to 2,731 s each on 16 vCPUs (AMD EPYC, Intel Xeon).", "r²SCAN single point, with a search for lower electronic states, in the DFT code (108 atoms): 51 s on one H100.", "PBEsol stresses of the perfect crystal, for its lattice, in the DFT code (1 atoms): 5 s on 16 vCPUs (AMD EPYC).", "PBEsol single point, with a search for lower electronic states, in the DFT code, 4 runs (108 to 152 atoms): 411 to 760 s each on 16 vCPUs (AMD EPYC, Intel Xeon, Intel Xeon Platinum 8259CL).", "PBEsol single point, with a search for lower electronic states, in the DFT code, 2 runs (108 to 152 atoms): 22 to 34 s each on one H200.", "RPBE stresses of the perfect crystal, for its lattice, in the DFT code (1 atoms): 5 s on 16 vCPUs (AMD EPYC).", "RPBE single point, with a search for lower electronic states, in the DFT code, 4 runs (108 to 152 atoms): 202 to 813 s each on 16 vCPUs (AMD EPYC, Intel Xeon 6975P-C).", "RPBE single point, with a search for lower electronic states, in the DFT code (108 atoms): 30 s on one H100.", "r²SCAN relaxation, 3 runs (152 atoms): 377 to 1,102 s each on 16 vCPUs (AMD EPYC, Intel Xeon).", "r²SCAN single point, with a search for lower electronic states, in the DFT code (152 atoms): 72 s on one H200.", "RPBE single point, with a search for lower electronic states, in the DFT code (152 atoms): 35 s on one H200."]}